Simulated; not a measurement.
{"formula": "Cu6Hg3As4S12", "space_group": "R3", "property": "effective masses", "method": {"name": "r²SCAN without spin–orbit coupling or phonons, as the bare bands' conductivity masses, averaged over each edge's carriers at 300 K", "program": "The DFT code and BoltzTraP2 26.3.1"}, "notes": ["A carrier's mass is the harmonic mean over directions.", "The distance to the next band is the least at one k-point, among the states within 0.1 eV of the edge.", "A density-of-states mass gives the effective density of states at 300 K, and can lie under the conductivity mass where a band isn't parabolic.", "Spin–orbit coupling splits a degenerate valence top, and can make the holes' density-of-states mass lighter.", "The remaining notes are on the crystal's structure and ground state.", "r²SCAN puts Cu's and Ag's filled d levels too high, so such a compound's gap is typically 0.6 to 1.1 eV too narrow, and can close."], "caution": "Some of these results are doubtful; see the notes after them.", "structure": {"cell": {"a": 13.78, "c": 9.332}, "sites": [["Cu", "9b", 0.0347, 0.5964, 0], ["Cu", "9b", 0.0515, 0.1551, 0.6728], ["Hg", "9b", 0.109, 0.3638, 0.9971], ["As", "3a", 0, 0, 0.3093], ["As", "9b", 0.1698, 0.1164, 0.9906], ["S", "9b", 0.0386, 0.6099, 0.754], ["S", "9b", 0.0588, 0.1665, 0.4266], ["S", "9b", 0.11, 0.3448, 0.7197], ["S", "9b", 0.1933, 0.1295, 0.7486]], "relaxed_in": "r²SCAN", "starting_structure": "a measured one from the Crystallography Open Database"}, "values": {"electron_mass_mₑ": 0.17, "electron_masses_by_direction_mₑ": {"in the ab plane": 0.17, "along c": 0.18}, "electron_density_of_states_mass_mₑ": 0.15, "effective_density_of_conduction_states_at_300_K_per_cm3": 1.5e+18, "conduction_bottom_at": "Γ", "distance_to_the_next_conduction_band_eV": 0.95, "hole_mass_mₑ": 0.78, "hole_masses_by_direction_mₑ": {"in the ab plane": 0.65, "along c": 1.3}, "hole_density_of_states_mass_mₑ": 1.5, "effective_density_of_valence_states_at_300_K_per_cm3": 4.8e+19, "valence_top_at": "Γ", "distance_to_the_next_valence_band_eV": 0.0}, "ground_state": {"method": "r²SCAN", "program": "dft", "energy_above_hull_meV_per_atom": 29, "magnetic_order": "none"}, "notes_on_the_results": {"notes": ["Two bands meet at the valence top, to within 5 meV.", "The gap of these bands, 0.53 eV, is well under HSE06's with spin–orbit coupling, 1.25, so a light band's mass is probably too light."], "on_the_method": {"known_error": "These bands' gap is far from HSE06's, which our tests don't cover, and a light band's mass can then be off by a factor of two or more."}}, "run_times": {"this_property": ["r²SCAN single point with band energies, 6 runs (25 atoms, 54 k-points): from 23 s (bands at 23 k-points) to 3.0 min (bands at 320 k-points) on 16 vCPUs (AMD EPYC), summing to 12 min.", "BoltzTraP2, band interpolation and Boltzmann transport (25 atoms, 4 bands, 696 irreducible k-points): 11 s on 4 vCPUs (Intel Xeon).", "Together these used 3.1 vCPU-hours."]}}